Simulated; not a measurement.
{"formula": "Te", "space_group": "P3_121", "property": "a dopant's or impurity's charge states, levels and formation energy", "of": {"defect": "P on Te's site"}, "series": ["Guests on Te's site in Te (P3_121)", "P on Te's site in different crystals"], "results": {"r²SCAN+rVV10": {"method": {"name": "r²SCAN+rVV10 supercell at one k-point, searched from several starting structures in PBEsol, corrected for its size, and set against HSE06's band edges, with the energies of the states that are stable or nearly so from a larger supercell of 117 atoms at four k-points", "program": "VASP 6.6.1 for the supercells and the alignment of the band edges, and our DFT code for the host's permittivities, gap in HSE06 and competing phases, with our own scripts for the search, the relaxations and the size correction", "known_error": "As it's run here, 23 levels of single acceptors were 0.20 eV from measured ones on average, or 48% of their mean depth, and mostly too deep. It gave no value for 1 more, which may be the harder ones. For impurities of all sorts it missed our pass mark in Ge, since it lacked over a fifth of the levels and it often mistook the change from one guest to another: 29 levels were 24% of the gap off on average, and mostly too high. The tests of the method as it's run here weren't blind: the calculation, and our rules for which values count, were refined after results on those cases had been seen, though nothing was fitted to them. With earlier builds and no larger supercell, a blind test missed our pass mark on 15 acceptors, whose depths were 0.20 eV from measured ones on average (75% of the mean depth), and mostly too large. Formation energies were checked only for 8 interstitial 3d metals in Si, and were 0.43 eV (16%) from measured ones on average, and mostly too low.", "formation_energies": "They are VASP's, all raised by 0.01 eV, which is our DFT code's difference from it on single points at a charge of −1, each with its own elements. That is because VASP's PAW files here are lighter."}, "values": {"host_band_gap_in_HSE06_eV": 0.61, "stable_charges": [0, -1], "transition_levels": [{"charges": "0/-1", "rests_on": "a hydrogen-like model with r²SCAN's band mass", "above_valence_band_eV": 0.0, "below_conduction_band_eV": 0.61, "kind": "shallow acceptor"}], "formation_energy_with_fermi_level_at_valence_band_top_eV": {"0": 1.09, "-1": 1.09}, "formation_energy_with_fermi_level_in_mid_gap_eV": 0.79, "growth_for_these_energies": {"favours_the_defect": "most", "chemical_potentials_from_elements_at_0_K_eV": {"P": 0.0, "Te": 0.0}, "in_equilibrium_with": ["elemental P"]}}, "bader_charges": {"method": "Bader's partition of r²SCAN+rVV10's density in our DFT code, on VASP's structures and spins, in units of e. They are usually much smaller than formal charges.", "by_the_cell's_charge": {"−1": {"guest": -0.26, "atom_that_it_replaces": 0.02, "nearest_neighbours": [{"element": "Te", "count": 2, "mean_charge": 0.0, "in_the_perfect_crystal": -0.01}]}}}, "second_code": {"method": "Our DFT code repeated the stable states in r²SCAN+rVV10 as single points on VASP's structures and spins, with its own PAW files and its own energies of the elements. It then searched each for a lower electronic state, with the spin free and the atoms held. The structures, the band edges, any change in a larger supercell and any hydrogen-like estimate are taken from the first calculation, so those aren't checked.", "formation_energy_from_the_elements_in_mid_gap": {"VASP_eV": 0.78, "dft_eV": 0.79, "difference_as_percent": 0.6}, "search_by_charge": {"−1": "It found no state more than 0.05 eV lower."}}}, "HSE06": {"method": {"name": "HSE06 supercell at one k-point, with the atoms relaxed from where r²SCAN+rVV10 left them after a search in PBEsol, and corrected for its size, with r²SCAN+rVV10's changes of energy in a larger supercell of 117 atoms at four k-points", "program": "Our DFT code, after the semilocal runs in VASP 6.6.1, with our own scripts for the search, the relaxations and the size correction", "known_error": "As it's run here, 22 levels of single acceptors were 0.12 eV from measured ones on average, or 29% of their mean depth. It gave no value for 2 more, which may be the harder ones. For impurities of all sorts it missed our pass mark in Ge, since it lacked over a fifth of the levels and it often mistook the change from one guest to another: 30 levels were 24% of the gap off on average, and mostly too high. The tests of the method as it's run here weren't blind: the calculation, and our rules for which values count, were refined after results on those cases had been seen, though nothing was fitted to them."}, "values": {"host_band_gap_eV": 0.61, "stable_charges": [0, -1], "transition_levels": [{"charges": "0/-1", "rests_on": "a hydrogen-like model with r²SCAN's band mass", "above_valence_band_eV": 0.0, "below_conduction_band_eV": 0.61, "kind": "shallow acceptor"}]}}, "DD-RSH-CAM": {"method": {"name": "DD-RSH-CAM supercell at one k-point, with the atoms relaxed from where r²SCAN+rVV10 left them after a search in PBEsol, and corrected for its size, with r²SCAN+rVV10's changes of energy in a larger supercell of 117 atoms at four k-points", "program": "Our DFT code, after the semilocal runs in VASP 6.6.1, with our own scripts for the search, the relaxations and the size correction", "known_error": "As it's run here, 20 levels of single acceptors were 0.53 eV from measured ones on average, or 122% of their mean depth, and mostly too deep. We count that as a miss. It gave no value for 4 more, which may be the harder ones. For impurities of all sorts it missed our pass mark in Ge, since it lacked over a fifth of the levels and it often mistook the change from one guest to another: 30 levels were 23% of the gap off on average, and mostly too high. The tests of the method as it's run here weren't blind: the calculation, and our rules for which values count, were refined after results on those cases had been seen, though nothing was fitted to them."}, "values": {"host_band_gap_eV": 0.41, "stable_charges": [0, -1], "transition_levels": [{"charges": "0/-1", "rests_on": "a hydrogen-like model with r²SCAN's band mass", "above_valence_band_eV": 0.0, "below_conduction_band_eV": 0.41, "kind": "shallow acceptor"}]}}}, "agreement": "The functionals r²SCAN+rVV10, HSE06 and DD-RSH-CAM agree that this defect can turn negative (an acceptor level), and that it is stable at a charge of 0 and −1. A level counts here however deep it is, and needn't dope the crystal. The one level that can be compared is (0/−1): r²SCAN+rVV10, HSE06 and DD-RSH-CAM make it shallow by the same hydrogen-like model, and differ by under 1% of the gap. These results aren't independent: the hybrids start from r²SCAN+rVV10's structures and spins, or from each other's, and try no other charge, and r²SCAN+rVV10 takes HSE06's band edges.", "formation_energy_from_the_elements_in_mid_gap": {"about": "The guest comes from its element at 0 K, and any atom that it replaces returns to its own, so no compound limits their chemical potentials. The Fermi level is in the middle of HSE06's gap, and each method has its own lowest charge there. The elements have r²SCAN's structures and magnetic orders in each method, but for weak moments and moves worth under 0.05 eV, and any change that r²SCAN found in a larger supercell is added in each. Unless it's noted otherwise, the r²SCAN and rev-vdW-DF2 values are VASP's, shifted by our DFT code's difference from it on single points in r²SCAN. The HSE06 value comes from the same code and supercells as its levels, with no dispersion forces. The rev-vdW-DF2 value comes from single points in VASP on r²SCAN's structures and spins, at each charge within 0.5 eV of the lowest in r²SCAN. HSE06's and rev-vdW-DF2's formation energies haven't been checked against measurements.", "r²SCAN+rVV10": {"program": "VASP, shifted towards our DFT code", "charge": -1, "energy_eV": 0.79}, "HSE06": {"program": "our DFT code", "charge": -1, "energy_eV": 0.82, "by_charge_with_fermi_level_at_valence_band_top_eV": {"−1": 1.12}}, "rev-vdW-DF2": {"program": "VASP, shifted towards our DFT code", "charge": -1, "energy_eV": 0.77}, "agreement": {"on_the_sign": "they agree", "spread_eV": 0.05, "spread_as_percent_of_the_mean_size": 6}}, "explaining_quantities": {"about": "These are for the first supercell, and the charges that came out stable, except those whose energy is only an estimate. Each functional relaxes from the last one's structure, and stops once it's predicted to gain under 8 meV more (16 in r²SCAN, after its first step), so distances may be a few hundredths of an Å off its own minimum, or still the last one's. One k-point can split bonds that should be equal, by as much as 6% for a soft centre in a narrow gap, and so a splitting of that size doesn't show a real distortion. A guest's move off its site may be false too. Orbitals are Kohn–Sham ones at the supercell's one k-point, which misses the band edges, and count from that functional's own valence-band top with no correction for the cell's charge, so they aren't transition levels. The nearest atoms needn't all be bonded.", "host_band_edges_on_r²SCAN+rVV10's_structure_with_the_mean_potentials_aligned": {"r²SCAN+rVV10": {"valence_band_top_eV": 0.0, "conduction_band_bottom_eV": 0.29}, "HSE06": {"valence_band_top_eV": -0.22, "conduction_band_bottom_eV": 0.39}}, "host_static_permittivity_in_r²SCAN_principal_values": [36.9, 36.9, 52.2], "r²SCAN+rVV10": {"moments_and_shares": "within VASP's atomic spheres", "nearest_atoms_of_the_replaced_atom_Å": {"Te": [2.82, 2.87, 3.46, 3.48, 3.5, 3.5]}, "by_charge": {"-1": {"no_atom_moved_in_this_functional": true, "nearest_atoms_Å": {"Te": [2.5, 2.52, 3.19, 3.24, 3.55, 3.56]}, "guest_off_its_site_Å": 0.07, "largest_move_of_a_host_atom_Å": 0.32, "the_cell's_moment_μB": 0, "highest_filled_orbital": {"eV": -0.3, "percent_on_the_guest": 3}, "lowest_empty_orbital": {"eV": 0.66, "percent_on_the_guest": 1}}}}, "HSE06": {"moments_and_shares": "Hirshfeld's and Voronoi's, in our DFT code", "nearest_atoms_of_the_replaced_atom_Å": {"Te": [2.79, 2.83]}, "by_charge": {"-1": {"nearest_atoms_Å": {"Te": [2.49, 2.51]}, "guest_off_its_site_Å": 0.06, "largest_move_of_a_host_atom_Å": 0.3, "the_cell's_moment_μB": 0, "highest_filled_orbital": {"eV": -0.31, "percent_on_the_guest": 4}, "lowest_empty_orbital": {"eV": 1.14, "percent_on_the_guest": 1}}}}, "DD-RSH-CAM": {"moments_and_shares": "Hirshfeld's and Voronoi's, in our DFT code", "nearest_atoms_of_the_replaced_atom_Å": {"Te": [2.81, 2.86, 3.47, 3.49, 3.51, 3.51]}, "by_charge": {"-1": {"nearest_atoms_Å": {"Te": [2.5, 2.53, 3.2, 3.25, 3.56, 3.57]}, "guest_off_its_site_Å": 0.07, "largest_move_of_a_host_atom_Å": 0.3, "the_cell's_moment_μB": 0, "highest_filled_orbital": {"eV": -0.32, "percent_on_the_guest": 3}, "lowest_empty_orbital": {"eV": 0.85, "percent_on_the_guest": 2}}}}}, "structure": {"host": {"relaxed_in": "r²SCAN+rVV10", "relaxed_by": "our DFT code", "cell": {"a": 4.472, "c": 5.946}, "sites": [["Te", "3a", 0.2642, 0, "1/3"]], "starting_structure": "a measured one from the Crystallography Open Database"}, "defect_in_r²SCAN+rVV10": {"supercell_vectors_Å": [[-13.417, 0.0, 0.0], [-6.708, -11.619, 0.0], [-6.708, 3.873, 11.891]], "the_16_nearest_atoms_from_the_guest_by_charge_Å": {"-1": [["Te", -1.52, 0.92, 1.75], ["Te", -1.5, -0.98, -1.77], ["Te", 0.48, 2.55, -1.86], ["Te", 0.52, -2.63, 1.82], ["Te", 2.8, 1.03, 1.93], ["Te", 2.74, -1.1, -1.99], ["Te", -4.33, -0.03, -0.01], ["Te", 2.28, 3.77, 0.01], ["Te", -1.67, -1.11, 3.94], ["Te", -1.65, 1.04, -3.97], ["Te", 2.28, -3.8, -0.04], ["Te", -2.17, 3.88, -0.01], ["Te", -2.15, -3.92, -0.01], ["Te", 4.53, -0.02, -0.02], ["Te", 0.53, 2.73, 3.94], ["Te", 0.55, -2.81, -4.0]]}}}, "notes": {"on all the methods": ["Charges from +1 to −1 were calculated, in a supercell of 54 atoms whose images lie 13.4 Å apart. There, at one mean-value k-point, away from Γ, VASP relaxed 15 defect structures with PBEsol, and then, with r²SCAN+rVV10, the best at each charge that the defect held. A relaxation stops, often at its first step in the second functional, once it is predicted to gain under 4 meV more in the first or 8 meV in the second (16 after its first step), and that gain is counted. One that runs out of steps may have up to 50 meV left. The size correction (after Kumagai and Oba) uses a static permittivity of 37 to 52 by axis. Across a direct gap of only 0.37 eV that permittivity may be too large, and so the correction too small. It may also be unconverged. Of the structures in PBEsol, 4 began from random distortions, at a charge of −1. Where PBEsol left other forms near the best there, the lowest few were relaxed in r²SCAN+rVV10 too. That stage found no clearly lower state that is counted.", "Only the nearest neighbours are listed, so longer bonds may be left out.", "Every value leaves out spin–orbit coupling, which in r²SCAN+rVV10 narrows the host's gap by 0.18 eV (56%).", "The host was relaxed with its symmetry kept. On a coarser k-mesh that both codes took, VASP's gap with the supercell's PAW files differs from our DFT code's in HSE06 by −0.056 eV (−9.1%), and in DD-RSH-CAM by −0.037 eV (−9.0%). The conduction-band bottom is set by our DFT code's gap, so depths below it from VASP's cells would change by as much against VASP's own.", "DD-RSH-CAM's share of exact exchange comes from the electronic permittivity in r²SCAN, and wasn't made self-consistent. Fitted to the screening in the random-phase approximation on r²SCAN's bands, its inverse range is 1.17 Å⁻¹.", "Spin–orbit coupling closes the host's gap in r²SCAN, or nearly does, and may invert its bands, so that gap's change may understate how far the edges move.", "The search can still miss a lower structure. In 91 settled defects of a random sample, twelve further random starting structures at each charge that they held lowered the least energy at some Fermi level by over 0.1 eV in 11, in r²SCAN's first supercell. The median of those falls was 0.4 eV (17% of the gap), and the largest 1.9 eV. Counting unstable charges too, 27 of 424 states fell by over 0.1 eV. This record's values include no such further random structures.", "To scale any error here, 0.1 eV is 16% of this crystal's gap in HSE06. The tests and other runs of ours that the methods' notes cite mostly used earlier builds of the programs."], "on r²SCAN+rVV10": ["Aligned by the mean electrostatic potential, HSE06's valence-band top lies 0.22 eV below r²SCAN+rVV10's, and its conduction-band bottom 0.10 eV above r²SCAN+rVV10's, whose gap is 0.29 eV with the supercell's settings. Unless it is said below, a deep level stays put while those edges move, so its depth changes by that edge's shift.", "With r²SCAN+rVV10, VASP also relaxed the states that are stable or nearly so in a larger supercell, of 117 atoms whose images lie 17.2 Å apart, and corrected them likewise. That changed their energies by +0.07 eV at −1. In that cell they and the perfect crystal were last relaxed with four k-points in place of one, which by itself changed their energies by up to 0.01 eV. The results include those changes, while the structures are the first cell's. Any other charge takes the change of the nearest one that was repeated. Counting from the valence-band top, the first cell alone gave (0/−1) shallow, under 0.01 eV from the valence-band top by a hydrogen-like model.", "The level (0/−1) is shallow: no deeper state of its hole was found by a search that began in PBEsol, and a hydrogen-like model with a calculated band mass of 0.23 free-electron masses binds it by under 0.01 eV.", "At a charge of −1, it has 2 Te at 2.51 Å, where Te had 2 Te at 2.85 Å.", "The chemical potentials rest on energies at 0 K in r²SCAN+rVV10, by our DFT code, of the elements, the host and any competing phases, each relaxed within its symmetry and searched for lower magnetic states in small cells. Those phases were picked from lists of known and predicted crystals by earlier calculations and learned potentials' estimates, so one may have been missed. Unmeasured cells that seem to be only the host with a little of the guest weren't counted."], "on HSE06": ["Our DFT code then relaxed the perfect cell and two of the defect's structures in HSE06, on the same lattice but without dispersion forces. The perfect cell's atoms moved by up to 0.03 Å, which gained 0.22 eV, and the defect's structures were given the same moves beforehand. The valence-band top and the gap of 0.61 eV are HSE06's by our DFT code for the crystal's own cell, whose atoms were relaxed likewise, but on a k-mesh and with its symmetry kept. That hardly changed the gap.", "At each structure's end our DFT code searched for a lower electronic state, with the net spin free. The atoms were held in that search, so it can miss a state that is lower only once they have moved. For the states that count it found none more than 0.03 eV lower.", "With r²SCAN+rVV10, VASP also relaxed the states that are stable or nearly so in a larger supercell, of 117 atoms whose images lie 17.2 Å apart, and corrected them likewise. That changed their energies by +0.07 eV at −1. In that cell they and the perfect crystal were last relaxed with four k-points in place of one, which by itself changed their energies by up to 0.01 eV. HSE06 wasn't run in that cell, and its energies at those charges are given the same changes. Any other charge takes the change of the nearest one that was repeated.", "As the Fermi level rises through the gap, the defect's charge goes from 0 to −1. (0/−1) is shallow: no deeper state of its hole was found, and a hydrogen-like model with a calculated band mass of 0.23 free-electron masses binds it by under 0.01 eV. No positive state was found to be stable in the gap.", "Counting from the valence-band top, the study from r²SCAN+rVV10's energies, in the same gap, has (0/−1) shallow, under 0.01 eV from the valence-band top by a hydrogen-like model.", "At a charge of −1, it has 2 Te at 2.50 Å, where Te had 2 Te at 2.81 Å.", "The defect's own relaxation in HSE06 gained 0.02 eV at 0 and 0.02 eV at −1.", "A shallow level's depth isn't the hybrid's own, since the model takes the mass and permittivity that the study in r²SCAN used."], "on DD-RSH-CAM": ["Our DFT code then relaxed the perfect cell and two of the defect's structures in DD-RSH-CAM, on the same lattice but without dispersion forces. The perfect cell's atoms moved by up to 0.01 Å, which gained 0.02 eV, and the defect's structures were given the same moves beforehand. The valence-band top and the gap of 0.41 eV are DD-RSH-CAM's by our DFT code for the crystal's own cell, whose atoms were relaxed likewise, but on a k-mesh and with its symmetry kept. That hardly changed the gap. DD-RSH-CAM's share of exact exchange falls from 100% at short range to 3% at long range, which is the inverse of the crystal's electronic permittivity, and is half way between at 0.4 Å.", "At each structure's end our DFT code searched for a lower electronic state, with the net spin free. The atoms were held in that search, so it can miss a state that is lower only once they have moved. For the states that count it found none more than 0.03 eV lower.", "With r²SCAN+rVV10, VASP also relaxed the states that are stable or nearly so in a larger supercell, of 117 atoms whose images lie 17.2 Å apart, and corrected them likewise. That changed their energies by +0.07 eV at −1. In that cell they and the perfect crystal were last relaxed with four k-points in place of one, which by itself changed their energies by up to 0.01 eV. DD-RSH-CAM wasn't run in that cell, and its energies at those charges are given the same changes. Any other charge takes the change of the nearest one that was repeated.", "As the Fermi level rises through the gap, the defect's charge goes from 0 to −1. (0/−1) is shallow: no deeper state of its hole was found, and a hydrogen-like model with a calculated band mass of 0.23 free-electron masses binds it by under 0.01 eV. No positive state was found to be stable in the gap.", "Counting from the valence-band top, the study from r²SCAN+rVV10's energies, in HSE06's gap of 0.6 eV, has (0/−1) shallow, under 0.01 eV from the valence-band top by a hydrogen-like model.", "At a charge of −1, it has 2 Te at 2.52 Å, where Te had 2 Te at 2.84 Å.", "In DD-RSH-CAM some of the charge is in a band at a charge of 0, so that state is left out.", "The defect's own relaxation in DD-RSH-CAM gained 0.01 eV at −1.", "These further numbers aren't settled. A state at a charge of 0 isn't counted, since some of the charge is in a band. If it is counted, then by DD-RSH-CAM's own states, at 0 and −1, (0/−1) lies 0.22 eV inside the valence band. The energy of so spread a hole depends on the cell. At its one k-point, the perfect crystal's highest filled level lies 0.34 eV below the valence-band top, and the hole gains up to 0.05 eV by exchange with itself.", "A shallow level's depth isn't the hybrid's own, since the model takes the mass and permittivity that the study in r²SCAN used."]}, "run_times": ["HSE06 single point, with a search for lower states, in our DFT code (54 atoms): 252 s on 8 vCPUs (AMD EPYC).", "HSE06 relaxation, with a search for lower states, in our DFT code, 3 runs (54 atoms): 160 to 2,277 s each on 8 vCPUs (AMD EPYC, Intel Xeon).", "HSE06 band edges of the host in our DFT code (3 atoms): 9 s on 16 vCPUs (AMD EPYC).", "HSE06 relaxation of the host's own cell in our DFT code (3 atoms): 12 s on 8 vCPUs (AMD EPYC).", "HSE06 band edges of the host in our DFT code (3 atoms): 63 s on 8 vCPUs (Intel Xeon).", "DD-RSH-CAM single point, with a search for lower states, in our DFT code (54 atoms): 243 s on 8 vCPUs (AMD EPYC).", "DD-RSH-CAM relaxation, with a search for lower states, in our DFT code, 3 runs (54 atoms): 185 to 1,908 s each on 8 vCPUs (AMD EPYC, Intel Xeon).", "DD-RSH-CAM band edges of the host in our DFT code (3 atoms): 8 s on 16 vCPUs (AMD EPYC).", "DD-RSH-CAM relaxation of the host's own cell in our DFT code (3 atoms): 31 s on 8 vCPUs (Intel Xeon).", "DD-RSH-CAM band edges of the host in our DFT code (3 atoms): 37 s on 8 vCPUs (AMD EPYC).", "HSE06 single point of a reference in our DFT code, 2 runs (3 to 4 atoms): 9 to 22 s each on 8 vCPUs (AMD EPYC).", "r²SCAN+rVV10 single point, with a search for lower states, in our DFT code, 2 runs (54 atoms): 67 to 109 s each on 8 vCPUs (AMD EPYC, Intel Xeon).", "r²SCAN+rVV10 single point of a reference in our DFT code, 2 runs (3 to 4 atoms): 4 to 11 s each on 8 vCPUs (Intel Xeon)."]}